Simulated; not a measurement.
{"formula": "CuIn", "space_group": "C2/m", "property": "orbital make-up of the electronic states", "method": {"name": "r²SCAN, with Löwdin's projections of the states", "program": "our DFT code", "known_error": "In our tests on 61 crystals, our DFT code and VASP agreed within 0.05 eV on a centre and 1 point on a share nine times in ten, but another choice of orbitals often changes a share by 10 to 60% of itself, and typically moves a centre by 0.1 eV, or by 0.3 for an early metal's d and 0.7 for a metal's p."}, "notes": ["Our DFT code projects the states on free atoms' orbitals, made orthogonal by Löwdin's method, and our own script averages over energy, so counts and shares are approximate.", "A shell's centre is the mean energy of the middle 80% of its filled states, over all its element's atoms, and its marks are the means around their 10% and 90% points. Its count includes its share of the bonds, so a formally empty shell has one too.", "Energies are from the Fermi level, and states are counted down to −12 eV, or −17 for In 5s and In 5p. A shell may have gaps between its marks, so its centre is a mean and needn't be a level. Weight in a distant band can pull a mark far out, and the centre too.", "Densities of states are of both spins, and are converged to about 5%, except beside narrow peaks and in dips. Those at the Fermi level are averaged over about 0.1 eV, so beside a steep edge they take in its tail.", "The rest of the states lies in shells that aren't named, such as most elements' outer s, or in no orbital, as between the atoms. Most metals' empty p shells aren't projected on, so their neighbours' counts and shares take in part of that weight.", "These states are calculated without spin–orbit coupling, which would split In 5p."], "structure": {"cell": {"a": 12.679, "b": 4.436, "c": 7.406, "beta": 124.04}, "sites": [["Cu", "2a", 0, 0, 0], ["Cu", "4i", 0.116, 0, 0.7887], ["Cu", "4i", 0.2537, 0, 0.2231], ["In", "2d", 0, 0.5, 0.5], ["In", "4i", 0.1527, 0, 0.4553], ["In", "4i", 0.3767, 0, 0.9932]], "relaxed_in": "r²SCAN", "starting_structure": "a calculated one from the Open Quantum Materials Database"}, "values": {"filled_shells": {"Cu 3d": {"electrons_per_atom": 9.7, "centre_eV": -3.59, "lower_mark_eV": -4.5, "upper_mark_eV": -2.7}, "In 5s": {"electrons_per_atom": 1.2, "centre_eV": -6.04, "lower_mark_eV": -9.4, "upper_mark_eV": -1.5}, "In 5p": {"electrons_per_atom": 2.3, "centre_eV": -3.83, "lower_mark_eV": -8.1, "upper_mark_eV": -0.8}}, "states_at_the_fermi_level_per_eV_per_atom": 0.24, "mean_states_per_eV_per_atom_in_ranges_from_the_fermi_level": {"−1.5 to 0 eV": 0.29, "−0.3 to 0 eV": 0.24, "0 to 0.3 eV": 0.24, "0 to 1.5 eV": 0.28}, "shares_at_the_fermi_level_percent": {"In 5p": 52, "In 5s": 20, "Cu 3d": 15, "the rest": 13}, "states_at_the_fermi_level_per_eV_per_atom_of_its_element": {"Cu 3d": 0.071, "In 5s": 0.097, "In 5p": 0.24}}, "ground_state": {"method": "r²SCAN", "program": "our DFT code", "energy_above_hull_meV_per_atom": 27, "magnetic_order": "none"}, "notes_on_the_results": {"notes": ["Within 1.5 eV of the Fermi level the density of states, per eV and atom and averaged over about 0.1 eV, is highest (0.40) at the lower end of that range. Within 1.5 eV of the Fermi level it is lowest (0.23) at −0.30 eV.", "The remaining notes are on the crystal's structure and ground state.", "The crystal lies 27 meV per atom above another structure of this formula, one from Alexandria in space group P6/mmm."]}, "run_times": {"this_property": ["Our DFT code, r²SCAN single point with density of states (10 atoms, 9×9×9 k-mesh, 17×17×17 k-mesh for the density of states): 2.9 min on 16 vCPUs (Intel Xeon)."]}}